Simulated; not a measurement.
{"formula": "Ca2GeO4", "space_group": "Pnma", "property": "Seebeck coefficient against doping and temperature", "of": {"carriers": "holes"}, "method": {"name": "Boltzmann equation at a constant relaxation time, on HSE06's bands with spin–orbit coupling, as our own script fitted them to its levels and r²SCAN's", "program": "The DFT code and BoltzTraP2 26.3.1", "known_error": "In our only tests with gaps over 1 eV in r²SCAN, on three oxides and TiCoSb, whose gaps reach 2.2 eV, it fell short of all 14 measured coefficients, typically by a third. Our checks add no k-points between the lines that a note describes, so a value can occasionally be off by several times what they show, above all where many bands cross near an edge, as in a supercell."}, "notes": ["Each mass is that of one parabolic band with as many holes and the same conductivity or Seebeck coefficient.", "The values without an axis are for grains of all orientations side by side.", "While one sign of carrier conducts, the coefficient depends on how the relaxation time changes with energy, and not on its length. The second set of values has scattering in proportion to the density of states, which in doped crystals missed measurements by more, nearly always falling short, and sometimes had the wrong sign.", "Doping only moves the Fermi level in the static crystal's bands, which is crude at 10²¹ per cm³. Phonon drag and polarons are left out, and whether the crystal can be so doped or so heated isn't calculated.", "The remaining notes are on the crystal's structure and ground state.", "The gap in r²SCAN is typically 20 to 30% too narrow, by our tests."], "caution": "Some of these results are doubtful; see the notes after them.", "values": {"net_doping_per_cm3": [1e+18, 1e+19, 1e+20, 1e+21], "seebeck_coefficient_microvolt_per_K": {"300 K": [717, 519, 321, 131], "600 K": [792, 594, 396, 202], "900 K": [836, 638, 440, 244]}, "seebeck_coefficient_with_scattering_by_density_of_states_microvolt_per_K": {"300 K": [685, 487, 289, 93], "600 K": [750, 551, 353, 156], "900 K": [794, 596, 398, 200]}, "seebeck_coefficient_by_axis_microvolt_per_K": {"a": {"300 K": [721, 523, 329, 180], "600 K": [872, 674, 477, 288], "900 K": [910, 712, 514, 316]}, "b": {"300 K": [719, 520, 322, 132], "600 K": [784, 585, 387, 190], "900 K": [818, 620, 421, 223]}, "c": {"300 K": [710, 511, 313, 114], "600 K": [784, 585, 387, 195], "900 K": [848, 649, 451, 259]}}, "conductivity_over_relaxation_time_1e18_per_ohm_m_s": {"300 K": [0.0058, 0.058, 0.57, 5.0], "600 K": [0.0038, 0.038, 0.37, 3.4], "900 K": [0.0026, 0.026, 0.26, 2.4]}, "conductivity_over_relaxation_time_by_axis_1e18_per_ohm_m_s": {"a": {"300 K": [0.0011, 0.011, 0.11, 0.89], "600 K": [0.0011, 0.011, 0.11, 1.1], "900 K": [0.0011, 0.011, 0.11, 1.1]}, "b": {"300 K": [0.013, 0.13, 1.2, 11], "600 K": [0.0081, 0.081, 0.8, 7.2], "900 K": [0.0053, 0.053, 0.52, 4.8]}, "c": {"300 K": [0.0037, 0.037, 0.36, 3.1], "600 K": [0.0022, 0.022, 0.22, 1.9], "900 K": [0.0015, 0.015, 0.15, 1.4]}}, "fermi_level_below_the_valence_band_top_eV": {"300 K": [-0.16, -0.1, -0.04, 0.03], "600 K": [-0.38, -0.26, -0.14, -0.01], "900 K": [-0.62, -0.44, -0.26, -0.08]}, "conductivity_mass_in_electron_masses": {"300 K": [4.8, 4.9, 4.9, 5.7], "600 K": [7.5, 7.5, 7.5, 8.4], "900 K": [11, 11, 11, 12]}, "seebeck_mass_in_electron_masses": {"300 K": [5.7, 5.6, 5.6, 5.1], "600 K": [5.1, 5.0, 5.0, 4.9], "900 K": [4.7, 4.7, 4.7, 4.6]}, "highest_power_factor_over_relaxation_time_1e10_W_per_m_K2_s": {"300 K": 9.3, "600 K": 14, "900 K": 14}, "doping_at_that_power_factor_per_cm3": {"300 K": 6e+20, "600 K": 1e+21, "900 K": 1e+21}, "seebeck_coefficient_at_that_power_factor_microvolt_per_K": {"300 K": 176, "600 K": 202, "900 K": 244}, "gap_of_these_bands_eV": 5.46}, "structure": {"cell": {"a": 11.388, "b": 6.778, "c": 5.238}, "sites": [["Ca", "4a", 0, 0, 0], ["Ca", "4c", 0.2204, 0.25, 0.4922], ["Ge", "4c", 0.4039, 0.25, 0.9303], ["O", "4c", 0.0461, 0.25, 0.7124], ["O", "4c", 0.4072, 0.25, 0.2634], ["O", "8d", 0.1637, 0.5438, 0.2837]], "relaxed_in": "r²SCAN", "starting_structure": "a measured one from the Crystallography Open Database"}, "ground_state": {"method": "r²SCAN", "program": "dft", "energy_above_hull_meV_per_atom": 0, "magnetic_order": "none"}, "notes_on_the_results": {"notes": ["The bands are r²SCAN's, corrected by a fit to HSE06's own levels at 38 k-points. Near the edges the fit misses a point that is left out of it by about 6 meV, on average.", "The bands have a gap of 5.46 eV, against a gap of 4.33 eV in r²SCAN with spin–orbit coupling.", "Within 0.3 eV of their top, the valence bands have maxima at the zone-boundary point k = (0, 0, 0.5) (one valley, shared by 2 bands), at Γ (one valley, shared by 2 bands, 0.11 eV lower), at the zone-boundary point k = (0.5, 0, 0) (one valley, 0.19 eV lower), at the zone-boundary point k = (0.5, 0, 0.5) (one valley, 0.23 eV lower) and further off at other points. Here k is in the reciprocal axes of the conventional cell. Valleys with a barrier of under 15 meV between them count as one. Where two bands cross, the interpolation can make the crossing look like a valley.", "The sums count the calculated bands' states within 1.2 eV of the band edges, with BoltzTraP2's limit on the Fermi function's argument (fd._FD_XMAX) set to 60. For the second set, our script finds the mean squared velocity at each energy in bins of 0.005 meV, on up to eight randomly shifted k-meshes.", "BoltzTraP2 interpolated the bands from 233 k-points that symmetry leaves distinct, and misses further points near the edges by about 1 meV. The crystal's lattice planes lie up to 11.4 Å apart, so each k-point near a band edge was put on a line of 12 across the zone, at right angles to those planes. As a check, the sums were repeated with lines of half as many, and with a Fourier series that is smoother from one line to the next, each time with other random shifts. That changes the given tables of Seebeck coefficients and conductivities by 5% or less, with a coefficient's size taken as at least 86 μV/K and at most 500.", "The highest power factor is sought among the dopings of 10¹⁷ to 10²¹ per cm³ that give the coefficient the carriers' own sign, and leave the Fermi level within 0.5 eV of the gap. At 600 and 900 K it is still rising at one of those limits.", "The remaining notes are on the crystal's structure and ground state.", "Learned potentials relaxed some other structures of this formula and put them higher, and DFT didn't calculate them, so one may still be lower."]}, "run_times": {"this_property": ["r²SCAN+SOC single point with band energies, 10 runs (28 atoms, 24 k-points): from 22 s (bands at 4 k-points) to 7.2 min (bands at 48 k-points) on 16 vCPUs, summing to 14 min.", "Gaussian-process model of a hybrid's correction to the bands, 3 runs: 2 s each on 4 vCPUs (AMD EPYC), summing to 6 s.", "HSE06+SOC single point with band energies, 5 runs (28 atoms, 18 k-points, bands at 6 k-points, light settings): 2.2 to 2.9 min each on 32 vCPUs (AMD EPYC), summing to 13 min.", "BoltzTraP2, band interpolation and Boltzmann transport, 3 runs (28 atoms, 28 bands): from 18 s (233 irreducible k-points) to 24 s (162 irreducible k-points) on 4 vCPUs (AMD EPYC), summing to 63 s.", "BoltzTraP2, band interpolation and search for valleys (28 atoms, 28 bands, 95 irreducible k-points): 3 s on 4 vCPUs (AMD EPYC).", "Together these used 11 vCPU-hours."]}}